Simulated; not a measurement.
{"formula": "Rb2KAt3", "space_group": "P-3m1", "property": "refractive index and optical absorption", "method": {"name": "r²SCAN+rVV10 by independent particles, moved to HSE06's gap, without excitons, local fields, phonons or spin–orbit coupling", "program": "dft", "known_error": "In our tests on 54 crystals with direct gaps over 1.2 eV, it missed the refractive index measured below the gap by 3% on average, while Abbe numbers were about a quarter too high, and absorption near the edge was often only half the measured."}, "notes": ["The onsets rest on HSE06's gap, which is too narrow in such halides, and leave out excitons, which lower a real edge and so take back part of that error. In our tests on five, that gap lay from 1.5 eV under the measured edge of absorption to 0.3 above it.", "The remaining notes are on the crystal's structure and ground state.", "Nearly all the compounds of At from which the hull is built are copies of like elements' compounds, so a missing competing phase is likelier than usual.", "Spin–orbit coupling, left out unless a result names it, is strong in At. In our r²SCAN tests it raised four astatides' formation energies by 0.2 eV per At atom, lowered KAtF₄'s by as much, and narrowed the astatides' gaps by up to 0.9 eV.", "The gap in r²SCAN+rVV10 is typically 20 to 30% too narrow, by our tests.", "With spin–orbit coupling a gap in r²SCAN+rVV10 is usually too narrow, so it needn't be nearer the real one than the gap without."], "caution": "Some of these results are doubtful; see the notes after them.", "values": {"refractive_index_at_long_wavelengths": 1.79, "electronic_permittivity": 3.22, "refractive_index_at_589_nm": 1.85, "birefringence_at_long_wavelengths": 0.001, "birefringence_at_589_nm": 0.001, "abbe_number": 20, "onset_of_direct_absorption_at_1_per_μm_eV": 3.95, "onset_above_band_gap_eV": 0.02, "onset_of_direct_absorption_at_10_per_μm_eV": 4.8, "direct_absorption_at_589_nm_per_μm": 0, "efficiency_of_an_ideal_solar_cell_0.5_μm_thick_by_direct_absorption_percent": 0.0}, "structure": {"cell": {"a": 5.209, "c": 12.79}, "sites": [["Rb", "2d", "1/3", "2/3", 0.3284], ["K", "1a", 0, 0, 0], ["At", "1b", 0, 0, 0.5], ["At", "2d", "1/3", "2/3", 0.8435]], "relaxed_in": "r²SCAN+rVV10", "starting_structure": "a guess, made by putting other elements into another crystal's structure, with its cell estimated from like compounds, by learned potentials and a fit to DFT's volumes"}, "ground_state": {"method": "r²SCAN+rVV10", "program": "dft", "energy_above_hull_meV_per_atom": 1, "magnetic_order": "none"}, "notes_on_the_results": {"notes": ["Every transition is moved up by 0.40 eV, which makes the least direct gap 3.94 eV, as in HSE06. That is also its band gap.", "The transition across r²SCAN+rVV10's least direct gap, at Γ, is allowed: its Kane energy 2|p|²/m is 8.64 eV, as a mean over polarisations (8.6 across c and 8.7 along c). That is summed over the 3 transitions within about 0.03 eV of the lowest.", "Up to 11 eV, the mean ε₂, smoothed by 0.1 eV, has peaks of 6.1 at 6.2 eV and 5.6 at 8.3 eV.", "Spin–orbit coupling, which is left out, narrows the least direct gap by 0.93 eV, and may move the onsets by as much. A solar cell's efficiency could be far from this one."]}, "run_times": {"this_property": ["HSE06 single point with band energies (6 atoms, 36 k-points, bands at 3 k-points): 19 s on 16 vCPUs (AMD EPYC).", "r²SCAN+rVV10 single point with independent-particle optics, 2 runs (6 atoms, 81 k-points): 27 s (1 k-point for the optics, 22 empty bands) and 5.0 min (49 empty bands, k·p interpolation between the k-points) on 4 vCPUs (Intel Xeon).", "Together these used 27 vCPU-minutes."]}}